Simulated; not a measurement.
{"formula": "Ba3Dy2P4S16", "space_group": "Pbcn", "property": "relaxed structure and ground state", "method": {"name": "rVV10", "program": "VASP 6.6.1", "in_general": "The crystal is relaxed with density functional theory in VASP, a plane-wave PAW code, using rVV10, a nonlocal van der Waals functional, with spin. DFT starts from a learned potential's guess (PET-MAD or PET-OMat) where that lies near the starting structure, and from the starting structure too where the guess goes far. A few collinear magnetic orders are tried wherever a moment survives, and the relaxation keeps the starting symmetry unless such an order lowers it. All this is at 0 K, for perfectly ordered crystals, without zero-point energy, spin–orbit coupling or a Hubbard U. VASP gives the energies, forces and stresses, and our own optimiser moves the atoms and the cell, with the stress corrected for the finite cutoff.", "caveats": ["Holding 4f in the core can leave false steps in formation energy against La and Lu, which keep it in the valence. We haven't measured them in rVV10. A frozen 4f shell overstates the lanthanides' contraction. In our r²SCAN tests against measured cells, insulators' volumes were typically 2% too large with Pr or Nd and 1 to 2% too small with Dy to Tm, against 0.5% too large with Y, La or Lu.", "Our PAW files hold the 4f electrons of Dy in the core, as those of a trivalent ion, so its 4f moments and levels are left out unless a method treats that shell by name."]}, "notes": ["Dy is calculated as trivalent, with its 4f electrons held in the core, so their moment and levels are left out.", "Holding 4f in the core can leave false steps in formation energy against La and Lu, which keep it in the valence. We haven't measured them in rVV10. A frozen 4f shell overstates the lanthanides' contraction. In our r²SCAN tests against measured cells, insulators' volumes were typically 2% too large with Pr or Nd and 1 to 2% too small with Dy to Tm, against 0.5% too large with Y, La or Lu."], "values": {"volume_Å3_per_atom": 25.15, "density_g_per_cm3": 3.63, "formation_energy_eV_per_atom": -1.236, "band_gap_eV": 2.18, "least_direct_gap_eV": 2.19, "magnetic_order_without_4f_moments": "none"}, "structure": {"cell": {"a": 19.22, "b": 10.305, "c": 12.696}, "sites": [["Ba", "4c", 0, 0.1202, 0.25], ["Ba", "8d", 0.2278, 0.215, 0.6142], ["Dy", "8d", 0.0743, 0.3701, 0.8881], ["P", "8d", 0.1035, 0.4941, 0.1405], ["P", "8d", 0.1309, 0.0568, 0.9529], ["S", "8d", 0.0157, 0.386, 0.0996], ["S", "8d", 0.031, 0.1164, 0.915], ["S", "8d", 0.0694, 0.3181, 0.6694], ["S", "8d", 0.1463, 0.0651, 0.1163], ["S", "8d", 0.1499, 0.1243, 0.3951], ["S", "8d", 0.1531, 0.4318, 0.272], ["S", "8d", 0.17, 0.4964, 0.5146], ["S", "8d", 0.1935, 0.2042, 0.8877]], "relaxed_in": "rVV10", "starting_structure": "a measured one from the Crystallography Open Database", "before_relaxation": {"space_group": "Pbcn", "cell": {"a": 19.112, "b": 10.265, "c": 12.602}, "sites": [["Ba", "4c", 0, 0.1194, 0.25], ["Ba", "8d", 0.2277, 0.2107, 0.6114], ["Dy", "8d", 0.0734, 0.3718, 0.887], ["P", "8d", 0.1025, 0.495, 0.1398], ["P", "8d", 0.1312, 0.0615, 0.9513], ["S", "8d", 0.0157, 0.3867, 0.0996], ["S", "8d", 0.0315, 0.1185, 0.9146], ["S", "8d", 0.0692, 0.3189, 0.6683], ["S", "8d", 0.1469, 0.0691, 0.1131], ["S", "8d", 0.1502, 0.1175, 0.3944], ["S", "8d", 0.1525, 0.433, 0.2695], ["S", "8d", 0.1681, 0.4938, 0.514], ["S", "8d", 0.1925, 0.207, 0.8854]]}}, "measured": ["The calculation began from the structure of COD 4000670 (Klawitter et al., Chemistry of Materials, 2005, doi:10.1021/cm051860n)."], "notes_on_the_results": {"notes": ["Relaxed Ba₃Dy₂P₄S₁₆: space group Pbcn, 100 atoms in the primitive cell, 25.15 Å³ per atom, 3.63 g/cm³", "Neighbours: Ba1 has 8 S at 3.27 to 3.42 Å. Ba2 has 9 S at 3.24 to 3.54 Å. Dy has 8 S at 2.76 to 3.06 Å. P1 and P2 have 4 S at 2.03 to 2.11 Å. S1 and S3 have 1 P at 2.08 to 2.09 Å, 2 Dy at 2.83 to 3.06 Å and 1 Ba at 3.30 to 3.35 Å. S2 and S6 have 1 P at 2.03 to 2.07 Å, 1 Dy at 2.76 to 2.94 Å and 1 Ba at 3.27 to 3.40 Å. S4 has 1 P at 2.10 Å and 3 Ba (1 at 3.28, 1 at 3.32 and 1 at 3.33 Å). S5 has 1 P at 2.04 Å and 2 Ba at 3.30 and 3.42 Å. S7 and S8 have 1 P at 2.05 to 2.11 Å, 1 Dy at 2.80 to 2.86 Å and 2 Ba at 3.24 to 3.54 Å. The shortest Ba–P distance is 3.85 Å.", "Formation energy: −1.236 eV per atom, from bcc Ba (space group Im-3m), hcp Dy (space group P6_3/mmc), black P (space group Cmce; measured enthalpies usually start from red P or else from white P, which lies higher) and orthorhombic S₈ (space group Fddd).", "Magnetism: no moments survive from a start with parallel spins. Dy's 4f moment is left out, since its 4f electrons are held in the core.", "Band gap (rVV10): 2.18 eV, indirect, from Γ to a point near k = (0.05, 0.3, 0.22). At their nearest, the two edges' k-points lie 0.22 Å⁻¹ apart. The least direct gap is 2.19 eV, at a point near k = (0, 0, 0.17). Here k is in the reciprocal axes of the conventional cell."]}, "run_times": {"this_calculation": ["The learned potential PET-OMat, first guess at the structure, which DFT may not use (100 atoms): 16 s on 4 vCPUs (AMD EPYC).", "VASP, rVV10 single point, 2 runs (100 atoms): 21 min (4 k-points, spin-polarised, light settings) and 32 min (12 k-points) on 32 vCPUs (AMD EPYC).", "The learned potential PET-OMat, finite-difference Hessian to precondition DFT's relaxation (100 atoms): 28 s on 4 vCPUs (AMD EPYC).", "VASP, rVV10 relaxation (100 atoms, 4 k-points, 5 steps): 84 min on 32 vCPUs (AMD EPYC).", "VASP, rVV10 single point with band energies (100 atoms, 4 k-points, bands at 65 k-points): 3.0 h on 32 vCPUs (Intel Xeon).", "Together these used 169 vCPU-hours."]}}